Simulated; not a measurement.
{"formula": "ErPdBi", "space_group": "F-43m", "property": "relaxed structure and ground state", "method": {"name": "vdW-DF2", "program": "VASP 6.6.1", "in_general": "The crystal is relaxed with density functional theory in VASP, a plane-wave PAW code, using vdW-DF2, a nonlocal van der Waals functional, with spin. DFT starts from a learned potential's guess (PET-MAD or PET-OMat) where that lies near the starting structure, and from the starting structure too where the guess goes far. A few collinear magnetic orders are tried wherever a moment survives, and the relaxation keeps the starting symmetry unless such an order lowers it. All this is at 0 K, for perfectly ordered crystals, without zero-point energy, spin–orbit coupling or a Hubbard U. VASP gives the energies, forces and stresses, and our own optimiser moves the atoms and the cell, with the stress corrected for the finite cutoff.", "caveats": ["Holding 4f in the core can leave false steps in formation energy against La and Lu, which keep it in the valence. We haven't measured them in vdW-DF2. A frozen 4f shell overstates the lanthanides' contraction. In our r²SCAN tests against measured cells, insulators' volumes were typically 2% too large with Pr or Nd and 1 to 2% too small with Dy to Tm, against 0.5% too large with Y, La or Lu.", "Our PAW files hold the 4f electrons of Er in the core, as those of a trivalent ion, so its 4f moments and levels are left out unless a method treats that shell by name."]}, "notes": ["Er is calculated as trivalent, with its 4f electrons held in the core, so their moment and levels are left out.", "Holding 4f in the core can leave false steps in formation energy against La and Lu, which keep it in the valence. We haven't measured them in vdW-DF2. A frozen 4f shell overstates the lanthanides' contraction. In our r²SCAN tests against measured cells, insulators' volumes were typically 2% too large with Pr or Nd and 1 to 2% too small with Dy to Tm, against 0.5% too large with Y, La or Lu."], "values": {"volume_Å3_per_atom": 27.25, "density_g_per_cm3": 9.8, "formation_energy_eV_per_atom": -0.839, "band_gap_eV": 0.0, "magnetic_order_without_4f_moments": "none"}, "structure": {"cell": {"a": 6.89}, "sites": [["Er", "4a", 0, 0, 0], ["Pd", "4c", 0.25, 0.25, 0.25], ["Bi", "4b", 0.5, 0.5, 0.5]], "relaxed_in": "vdW-DF2", "starting_structure": "a calculated one from the Materials Project", "before_relaxation": {"space_group": "F-43m", "cell": {"a": 6.642}, "sites": [["Er", "4a", 0, 0, 0], ["Pd", "4c", 0.25, 0.25, 0.25], ["Bi", "4b", 0.5, 0.5, 0.5]]}}, "notes_on_the_results": {"notes": ["Relaxed ErPdBi: space group F-43m, 3 atoms in the primitive cell, 27.25 Å³ per atom, 9.80 g/cm³", "Neighbours: Er has 4 Pd at 2.98 Å and 6 Bi at 3.44 Å. Pd has 4 Er at 2.98 Å and 4 Bi at 2.98 Å. Bi has 4 Pd at 2.98 Å and 6 Er at 3.44 Å.", "Formation energy: −0.839 eV per atom, from hcp Er (space group P6_3/mmc), fcc Pd (space group Fm-3m, ferromagnetic in vdW-DF2, unlike the real metal) and rhombohedral Bi (space group R-3m).", "Magnetism: no moments. No lower state came from starting with parallel spins. Er's 4f moment is left out, since its 4f electrons are held in the core.", "Band gap (vdW-DF2): none, as the valence and conduction bands overlap, by at least 0.08 eV. The density of states at the Fermi level, averaged over about 0.1 eV, is 0.04 per eV per atom."]}, "run_times": {"this_calculation": ["The learned potential PET-OMat, first guess at the structure, which DFT may not use (3 atoms): 15 s on 4 vCPUs (AMD EPYC).", "VASP, vdW-DF2 single point, 3 runs (3 atoms, light settings): from 21 s (7×7×7 k-mesh) to 38 s (7×7×7 k-mesh, spin-polarised) on 16 vCPUs (AMD EPYC), summing to 82 s.", "The learned potential PET-OMat, finite-difference Hessian to precondition DFT's relaxation, 2 runs (3 atoms): 7 to 10 s each on 4 vCPUs (AMD EPYC).", "VASP, vdW-DF2 relaxation, 2 runs (3 atoms, 3 steps): 42 s (6×6×6 k-mesh) and 79 s (11×11×11 k-mesh) on 16 vCPUs (AMD EPYC).", "VASP, vdW-DF2 single point with band energies (3 atoms, 8×8×8 k-mesh, bands at 264 k-points): 61 s on 16 vCPUs (AMD EPYC).", "Together these used 73 vCPU-minutes."]}}